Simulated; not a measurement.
{"formula": "EuSe", "space_group": "Fm-3m", "property": "the band gap in LAK, TASK, mTASK or HLE17, semilocal stand-ins for a hybrid", "method": {"name": "a meta-GGA made for gaps, starting from the crystal as relaxed in r²SCAN+rVV10", "program": "VASP 6.6.1", "settings": {"functional": "mTASK"}, "in_general": "Each meta-GGA is self-consistent on the ground state's structure and magnetic order, without spin–orbit coupling. In our tests against measured gaps, mean errors for s–p semiconductors and wide-gap insulators were: TASK +0.1 and −0.5 eV, mTASK +0.4 and +0.5, LAK −0.2 and −2.4, HLE17 −0.3 and −1.7, and r²SCAN −0.6 and −2.5. All were low for oxides with empty d shells, and TASK averaged −0.7 in oxides and fluorides. VASP gives the levels, and our own scripts find the band edges. Any check in GPAW calls Libxc through a wrapper of our own for LAK and HLE17, and makes some of its PAW files afresh.", "caveats": ["The ground state's runs didn't search the filling of the open d or f shell, so a state of lower energy, perhaps with a gap, may have been missed."]}, "structure": {"cell": {"a": 6.078}, "sites": [["Eu", "4a", 0, 0, 0], ["Se", "4b", 0.5, 0.5, 0.5]], "relaxed_in": "r²SCAN+rVV10", "starting_structure": "a measured one from the Crystallography Open Database"}, "values": {"band_gap_in_mTASK_in_eV": null, "excess_of_the_least_direct_gap_over_the_band_gap_in_mTASK_in_eV": null}, "notes_on_the_results": {"notes": ["Band gap in mTASK, by VASP, on the structure and in the magnetic order that r²SCAN+rVV10 gave: not settled, since the electrons did not reach self-consistency. VASP's last run ended with a residual of 1.07 in the density, where under 0.02 is needed."]}, "run_times": {"this_calculation": ["VASP, mTASK ground state and band-edge search, including its r²SCAN start, with its SCF unconverged (2 atoms, 7×7×7 k-mesh, spin-polarised): 18 min on 16 vCPUs (Intel Xeon)."]}}